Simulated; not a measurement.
{"material": "amorphous SiO₂/largely crystalline HfO₂ with an oxide layer of 50% La and 50% Na", "family": "dipole layers between amorphous silica and largely crystalline hafnia", "design": {"dopant": "Na", "codopant": "La", "share": 50}, "added_cations_1e14_per_cm2": {"La": 3.63, "Na": 3.63}, "method": "Learned potentials made this structure. NEP89 quenched the two films, and PET-MAD relaxed them, and then, with every mass set to 25 u, melted the middle of the stack at 5000 K, held it at 3200 K for 4.5 ps, cooled it to 1400 K in 9 ps and then to 100 K, and relaxed it. r²SCAN at 500 eV (PAW, Γ point, dipole correction) then relaxed it for up to 12 steps, towards 0.12 eV/Å. Atoms tagged 0 stayed where the potentials put them, and those tagged 2 moved as one body. The undoped stacks' and crystalline oxides' values were calculated beforehand in the DFT code, with the same PAW files. A threshold shift is the vacuum step of a blank, which is the same stack with a layer of HfO₂, less this stack's.", "check_against_measurements": "This method missed its check: for six elements, differences between mean shifts were 0.32 V off, where 0.25 was allowed and predicting no change gives 0.44. That supports a large change's direction, and not its size. The other quantities are unchecked. No measured shift was compared for Na.", "limits": "There is no silicon channel, gate metal or fixed charge, and the layer was put at the interface by hand. The potentials have no explicit long-range electrostatics. PET-MAD's energies favour large dipoles more than r²SCAN's do, so it probably exaggerates differences between layers. The slab's free faces can set its gap. The melt's height is fixed by an assumed volume for each oxide, which the added thickness mostly repeats.", "note": "This is one small glass. Its step scatters from glass to glass by 0.6 to 1.2 V, depending on the layer, so only the mean of many is a prediction. A state's shares are as the DFT code divides it among the atoms, and another division would give other shares.", "zero_of_the_shifts": "The blank only adds HfO₂ to HfO₂, which should shift nothing, yet its vacuum step lies 0.26 ± 0.05 V from that of the stack with no layer, for an unknown cause. So the zero of these shifts is unsure by about that much, and those from the blank were mostly more negative than the measured ones.", "threshold_shift_of_all_cells_V": {"mean": -1.167, "standard_error": 0.083, "cells": 125, "mean_from_the_stack_with_no_layer": -0.897}, "r2SCAN": {"vacuum_step_hafnia_less_silica_eV": -0.66, "slab_gap_eV": 4.097, "highest_filled_state_shares": {"Si": 0.04, "O": 0.94, "Hf": 0.0, "Na": 0.01, "La": 0.0}, "lowest_empty_state_shares": {"Si": 0.0, "O": 0.39, "Hf": 0.6, "Na": 0.0, "La": 0.0}, "threshold_shift_V": -1.181, "largest_force_left_eV_per_angstrom": 0.084, "dopants": {"La": {"effective_coordination_number": 5.72, "oxygen_bond_angstrom": 2.46, "share_of_its_oxygens_on_Si": 0.5, "share_of_its_oxygens_on_Hf": 0.55}, "Na": {"effective_coordination_number": 3.53, "oxygen_bond_angstrom": 2.365, "share_of_its_oxygens_on_Si": 0.79, "share_of_its_oxygens_on_Hf": 0.29}}, "Si_O_Si_bridges": 42, "oxygens_on_one_Si": 12, "O_O_bonds": 0}, "structure_from_the_learned_potentials": {"cell_angstrom": [10.5, 10.5, 29.0], "elements": "Si O O O O Si Si O O O Si O Si O O Si Si O Si Si O O O O O O O Si O O Si O O O O O O O Si O Si Si O O Si O Si O O O O Si O O O O Si O O O Si O O Si O O Si O O Si Si Si O O O O Hf O O Hf Hf O O O O O Hf O O O O O Hf O O O Hf O O O O O O Hf O O Hf Hf Hf O O O O O Hf O O Hf Hf Hf O O Hf O O Hf O O O O Hf Hf O O Hf O Hf O Hf Hf O Hf Hf O Na La O O Na O La O La O La Na O Na O O", "tags": "1111101001001000110101010100110100111100100110101001001000011110010110111121112112111211121211222122111121221212211111122222212121221122221222221111111111111111", "positions_angstrom": [[9.657, 4.153, 11.505], [9.177, 9.597, 14.059], [2.963, 8.706, 11.157], [0.169, 7.828, 19.458], [9.976, 5.135, 10.271], [1.683, 9.349, 6.069], [9.366, 6.522, 9.767], [3.358, 4.165, 8.665], [4.925, 0.256, 5.827], [1.362, 9.471, 14.339], [9.61, 0.079, 6.254], [5.833, 0.377, 8.294], [3.393, 1.796, 11.577], [0.012, 7.313, 8.946], [5.95, 8.423, 5.497], [5.747, 9.278, 8.564], [7.54, 2.539, 10.076], [3.087, 3.285, 12.14], [7.364, 8.308, 6.342], [6.206, 1.85, 12.602], [2.105, 6.207, 7.913], [0.524, 3.635, 12.184], [8.967, 1.576, 6.076], [1.82, 3.679, 15.193], [4.511, 8.769, 7.618], [5.402, 8.72, 10.051], [7.072, 8.589, 7.925], [4.584, 9.181, 6.024], [7.003, 1.388, 11.219], [2.27, 0.702, 12.004], [1.116, 0.447, 8.374], [4.701, 1.303, 12.32], [8.209, 4.13, 6.766], [3.106, 8.949, 5.346], [8.905, 5.109, 12.61], [2.135, 5.494, 13.182], [6.446, 3.632, 9.891], [7.317, 7.942, 19.915], [8.014, 2.541, 6.998], [8.266, 6.064, 8.666], [8.805, 6.752, 12.618], [0.682, 6.831, 7.541], [0.907, 7.991, 6.463], [0.415, 9.326, 11.925], [9.128, 10.234, 15.627], [1.533, 2.036, 8.359], [2.105, 5.227, 14.825], [8.243, 2.182, 8.57], [1.927, 5.14, 10.592], [2.145, 10.183, 7.381], [6.48, 2.259, 6.59], [1.786, 9.834, 11.249], [10.131, 0.107, 7.811], [10.202, 5.732, 6.885], [6.581, 0.96, 13.946], [7.892, 6.78, 6.172], [8.597, 5.654, 7.116], [3.987, 2.076, 7.399], [8.492, 9.428, 5.934], [10.136, 7.378, 13.344], [1.939, 4.406, 12.037], [3.861, 6.563, 9.722], [8.876, 2.898, 10.986], [5.31, 1.259, 7.031], [0.48, 10.253, 5.375], [3.529, 1.872, 9.976], [3.064, 2.584, 8.597], [1.302, 10.289, 9.797], [4.933, 7.044, 12.102], [2.675, 5.5, 9.232], [4.266, 7.743, 10.833], [0.115, 8.992, 13.487], [0.525, 0.113, 19.971], [9.076, 10.433, 18.386], [2.058, 9.311, 21.84], [10.174, 9.187, 16.407], [7.267, 9.333, 18.385], [6.463, 2.61, 16.565], [9.057, 9.311, 21.838], [3.874, 9.547, 17.992], [1.953, 6.588, 19.47], [3.808, 8.985, 23.653], [4.248, 9.771, 16.067], [1.9, 5.267, 18.023], [3.882, 2.627, 19.26], [2.054, 1.339, 21.639], [0.29, 4.01, 18.39], [0.261, 5.366, 20.015], [3.822, 5.87, 19.956], [5.557, 4.06, 21.839], [1.03, 6.233, 15.48], [9.058, 4.063, 21.842], [5.718, 6.521, 19.492], [2.024, 0.166, 17.801], [3.807, 1.292, 23.593], [0.306, 6.544, 23.603], [3.809, 10.424, 22.122], [6.318, 3.399, 13.056], [7.308, 6.543, 23.598], [2.058, 4.063, 21.837], [7.223, 0.189, 20.027], [9.167, 2.842, 17.857], [3.779, 0.093, 19.893], [5.538, 1.56, 19.597], [0.31, 3.733, 23.652], [7.576, 10.068, 16.193], [5.557, 7.839, 23.229], [0.306, 10.426, 22.123], [5.659, 0.879, 15.842], [7.306, 3.733, 23.654], [1.677, 2.654, 17.724], [0.306, 8.987, 23.652], [9.055, 1.339, 21.642], [7.145, 2.693, 19.341], [7.429, 4.074, 17.54], [7.612, 4.98, 15.705], [8.716, 7.273, 11.05], [8.943, 1.605, 19.494], [8.928, 6.704, 19.483], [9.057, 7.839, 23.229], [9.058, 6.59, 21.645], [3.809, 6.543, 23.601], [5.557, 2.588, 23.228], [5.555, 1.338, 21.642], [0.307, 1.293, 23.595], [2.057, 1.53, 19.439], [7.306, 8.984, 23.653], [3.691, 5.56, 15.234], [5.555, 6.586, 21.645], [0.28, 2.64, 19.869], [9.057, 2.588, 23.228], [2.056, 7.84, 23.232], [7.55, 7.104, 13.537], [7.391, 5.37, 19.972], [0.308, 5.178, 22.129], [5.558, 9.31, 21.836], [3.808, 5.177, 22.127], [7.308, 1.292, 23.599], [0.418, 9.423, 18.302], [7.308, 5.175, 22.127], [2.056, 6.59, 21.648], [2.058, 2.588, 23.224], [7.309, 10.426, 22.125], [3.807, 3.734, 23.652], [8.216, 2.782, 14.741], [1.711, 1.317, 15.492], [9.246, 5.365, 17.874], [5.344, 8.19, 18.353], [2.693, 7.989, 15.374], [8.402, 7.766, 17.741], [5.754, 5.466, 13.788], [9.797, 1.187, 15.521], [3.752, 3.916, 17.144], [3.986, 1.941, 15.794], [9.249, 6.706, 15.831], [7.11, 9.398, 12.898], [2.384, 8.162, 18.236], [5.906, 5.519, 9.193], [5.744, 5.165, 17.966], [5.66, 0.328, 17.958]]}, "structure_after_r2SCAN": {"cell_angstrom": [10.5, 10.5, 29.0], "elements": "Si O O O O Si Si O O O Si O Si O O Si Si O Si Si O O O O O O O Si O O Si O O O O O O O Si O Si Si O O Si O Si O O O O Si O O O O Si O O O Si O O Si O O Si O O Si Si Si O O O O Hf O O Hf Hf O O O O O Hf O O O O O Hf O O O Hf O O O O O O Hf O O Hf Hf Hf O O O O O Hf O O Hf Hf Hf O O Hf O O Hf O O O O Hf Hf O O Hf O Hf O Hf Hf O Hf Hf O Na La O O Na O La O La O La Na O Na O O", "tags": "1111101001001000110101010100110100111100100110101001001000011110010110111121112112111211121211222122111121221212211111122222212121221122221222221111111111111111", "positions_angstrom": [[9.706, 4.078, 11.46], [9.307, 9.421, 13.907], [3.032, 8.702, 11.141], [0.398, 7.526, 19.237], [9.977, 5.063, 10.209], [1.683, 9.349, 6.069], [9.383, 6.48, 9.756], [3.358, 4.165, 8.665], [4.925, 0.256, 5.827], [1.53, 9.3, 14.136], [9.61, 0.079, 6.254], [5.833, 0.377, 8.294], [3.426, 1.745, 11.538], [0.012, 7.313, 8.946], [5.95, 8.423, 5.497], [5.747, 9.278, 8.564], [7.603, 2.538, 10.083], [3.141, 3.245, 12.063], [7.364, 8.308, 6.342], [6.26, 1.698, 12.52], [2.105, 6.207, 7.913], [0.582, 3.628, 12.168], [8.967, 1.576, 6.076], [2.003, 3.544, 15.069], [4.511, 8.769, 7.618], [5.441, 8.698, 10.042], [7.072, 8.589, 7.925], [4.584, 9.181, 6.024], [7.003, 1.332, 11.088], [2.277, 0.679, 11.981], [1.116, 0.447, 8.374], [4.73, 1.213, 12.262], [8.209, 4.13, 6.766], [3.106, 8.949, 5.346], [8.91, 5.015, 12.547], [2.289, 5.453, 13.141], [6.612, 3.738, 9.984], [7.554, 7.661, 19.734], [8.014, 2.541, 6.998], [8.266, 6.064, 8.666], [8.882, 6.654, 12.581], [0.682, 6.831, 7.541], [0.907, 7.991, 6.463], [0.46, 9.194, 11.799], [9.299, 10.019, 15.481], [1.533, 2.036, 8.359], [2.31, 5.1, 14.772], [8.243, 2.182, 8.57], [1.919, 5.145, 10.582], [2.145, 10.183, 7.381], [6.48, 2.259, 6.59], [1.831, 9.795, 11.218], [10.131, 0.107, 7.811], [10.202, 5.732, 6.885], [6.692, 0.734, 13.781], [7.892, 6.78, 6.172], [8.597, 5.654, 7.116], [3.987, 2.076, 7.399], [8.492, 9.428, 5.934], [10.285, 7.194, 13.23], [2.004, 4.38, 12.01], [3.873, 6.551, 9.726], [8.978, 2.77, 10.985], [5.31, 1.259, 7.031], [0.48, 10.253, 5.375], [3.564, 1.831, 9.939], [3.064, 2.584, 8.597], [1.353, 10.28, 9.775], [5.014, 7.034, 12.092], [2.675, 5.5, 9.232], [4.318, 7.721, 10.837], [0.238, 8.816, 13.358], [0.769, -0.197, 19.762], [9.31, 10.154, 18.206], [2.296, 9.013, 21.634], [10.358, 8.962, 16.211], [7.478, 9.054, 18.208], [6.608, 2.352, 16.471], [9.295, 9.013, 21.632], [4.098, 9.245, 17.79], [2.183, 6.29, 19.269], [4.047, 8.686, 23.446], [4.501, 9.475, 15.867], [2.136, 4.961, 17.838], [4.103, 2.332, 19.08], [2.292, 1.04, 21.432], [0.518, 3.715, 18.205], [0.493, 5.069, 19.818], [4.058, 5.582, 19.753], [5.796, 3.761, 21.632], [1.274, 6.135, 15.43], [9.296, 3.764, 21.636], [5.942, 6.244, 19.294], [2.251, -0.131, 17.579], [4.045, 0.994, 23.386], [0.545, 6.246, 23.397], [4.047, 10.125, 21.916], [6.415, 3.214, 13.034], [7.546, 6.244, 23.392], [2.297, 3.764, 21.631], [7.446, -0.097, 19.825], [9.381, 2.564, 17.684], [4.007, -0.207, 19.69], [5.77, 1.276, 19.403], [0.548, 3.435, 23.445], [7.756, 9.836, 16.042], [5.795, 7.54, 23.022], [0.545, 10.127, 21.917], [5.831, 0.626, 15.696], [7.544, 3.435, 23.447], [1.897, 2.351, 17.53], [0.545, 8.688, 23.445], [9.293, 1.041, 21.435], [7.374, 2.409, 19.185], [7.647, 3.812, 17.395], [7.817, 4.697, 15.554], [8.73, 7.216, 11.042], [9.174, 1.318, 19.304], [9.161, 6.423, 19.293], [9.295, 7.541, 23.023], [9.297, 6.292, 21.438], [4.047, 6.244, 23.394], [5.795, 2.289, 23.022], [5.793, 1.04, 21.436], [0.545, 0.994, 23.388], [2.291, 1.227, 19.239], [7.544, 8.686, 23.446], [3.913, 5.388, 15.133], [5.793, 6.288, 21.438], [0.52, 2.342, 19.682], [9.296, 2.289, 23.021], [2.295, 7.542, 23.026], [7.676, 7.009, 13.557], [7.622, 5.076, 19.752], [0.546, 4.879, 21.923], [5.797, 9.011, 21.63], [4.047, 4.878, 21.921], [7.546, 0.993, 23.393], [0.657, 9.127, 18.098], [7.546, 4.876, 21.92], [2.294, 6.292, 21.441], [2.296, 2.289, 23.018], [7.547, 10.127, 21.919], [4.045, 3.435, 23.446], [8.357, 2.547, 14.573], [1.859, 1.118, 15.324], [9.48, 5.084, 17.688], [5.577, 7.907, 18.161], [3.027, 7.858, 14.958], [8.628, 7.498, 17.559], [5.937, 5.314, 13.734], [9.948, 0.981, 15.365], [3.993, 3.638, 16.982], [4.153, 1.665, 15.622], [9.471, 6.444, 15.692], [7.144, 9.17, 12.841], [2.626, 7.874, 18.082], [5.942, 5.567, 9.243], [5.958, 4.907, 17.77], [5.865, 0.038, 17.777]]}, "run_times": ["melt and quench of 2 cells with the learned potential PET-MAD, 64 runs (160 atoms): 2,275 to 6,032 s each on 4 vCPUs (AMD EPYC, Intel Xeon).", "r²SCAN relaxation, 125 runs (160 atoms): 146 to 963 s each on 16 vCPUs (AMD EPYC, Intel Xeon).", "HSE06 single point, 4 runs (160 atoms): 442 to 851 s each on 16 vCPUs (AMD EPYC, Intel Xeon)."]}